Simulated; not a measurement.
{"formula": "CoNSe", "space_group": "C2/m", "property": "Bader charges", "method": {"name": "r²SCAN+rVV10, with Bader's analysis of the density", "program": "our DFT code", "known_error": "In our tests on over 100 crystals, our DFT code's and VASP's mean charges of an element differed by 0.01 e in the median, and by about 0.3 e at most, in perchlorates, where our DFT code's match a calculation with all the electrons."}, "notes": ["A Bader charge is not an oxidation state: in a salt it's usually smaller, and in an alloy it also counts how the atoms share the space.", "Our own script averages the atoms' charges, and gives any maximum of the density on a bond between two like atoms of a non-metal or metalloid to those atoms.", "Electrons between the atoms, as in an electride, count as an atom's unless the density has a maximum there.", "The remaining notes are on the crystal's structure and ground state.", "r²SCAN+rVV10 can give a metal moments that are too large, or that the real one lacks, and can choose the wrong order.", "r²SCAN puts the magnetic metals Cr, Fe and Co too low in energy beside many of their compounds, so this crystal's energy above the hull may be too high."], "caution": "The crystal's structure or ground state is in some doubt; see the notes after the results.", "values": {"mean_charges_e": {"Co": 0.53, "N": -0.02, "Se": -0.51}, "mean_basin_volumes_Å3": {"Co": 12.2, "N": 17.6, "Se": 28.8}}, "structure": {"cell": {"a": 5.39, "b": 5.195, "c": 8.687, "beta": 104.33}, "sites": [["Co", "4g", 0, 0.257, 0], ["N", "4i", 0.0994, 0, 0.5353], ["Se", "4i", 0.3053, 0, 0.1705]], "relaxed_in": "r²SCAN+rVV10", "starting_structure": "a calculated one from the Alexandria database"}, "ground_state": {"method": "r²SCAN+rVV10", "program": "our DFT code", "energy_above_hull_meV_per_atom": 97, "magnetic_order": "antiferromagnetic"}, "notes_on_the_results": {"notes": ["The remaining notes are on the crystal's structure and ground state.", "A non-collinear magnetic order, of which none was calculated, is likely to be lower.", "In its magnetic order, a distortion shifts atoms by up to 0.01 Å, which is averaged out in the structure that is given."]}, "run_times": {"this_property": ["Our DFT code, r²SCAN+rVV10 single point with Bader charges, with its SCF unconverged (24 atoms, 240 k-points, spin-polarised): 7.2 min on 16 vCPUs (AMD EPYC).", "Our DFT code, r²SCAN+rVV10 single point with Bader charges (24 atoms, 240 k-points, spin-polarised): 6.1 min on 32 vCPUs (AMD EPYC).", "Together these used 5.2 vCPU-hours."]}}